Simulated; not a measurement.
{"formula": "SrAg2In2", "space_group": "I4/mmm", "property": "plasma frequency and Fermi velocity", "method": {"name": "r²SCAN", "program": "The DFT code and BoltzTraP2 26.3.1", "known_error": "In our tests on 28 metals, its plasma frequencies missed the measured ones by 13% in the median and were mostly too high, most of all in the magnets Fe and FeSn, at 1.7 and 2.6 times the measured."}, "notes": ["BoltzTraP2 interpolated the bands from 380 irreducible k-points. The sums over the Fermi surface are at 300 K, without spin–orbit coupling. The plasma frequency is Drude's, unscreened. All electrons are taken to have one mean free path λ, which isn't calculated. Correlations that make electrons heavier are left out."], "caution": "The crystal's structure or ground state is in some doubt; see the notes after the results.", "values": {"plasma_frequency_eV": 5.1, "rms_fermi_velocity_1e5_m_per_s": 7.84, "resistivity_times_mean_free_path_1e-16_ohm_m2": 16.1, "lowest_plasma_frequency_eV": 4.92, "highest_plasma_frequency_eV": 5.46, "resistivity_times_mean_free_path_along_best_axis_1e-16_ohm_m2": 16.0, "resistivity_times_mean_free_path_along_worst_axis_1e-16_ohm_m2": 16.1}, "structure": {"cell": {"a": 4.945, "c": 10.6}, "sites": [["Sr", "2a", 0, 0, 0], ["Ag", "4d", 0, 0.5, 0.25], ["In", "4e", 0, 0, 0.3668]], "relaxed_in": "r²SCAN", "starting_structure": "a calculated one from the Open Quantum Materials Database"}, "ground_state": {"method": "r²SCAN", "program": "dft", "energy_above_hull_meV_per_atom": 55, "magnetic_order": "none"}, "notes_on_the_results": {"notes": ["The plasma frequency is 4.92 eV in the ab plane and 5.46 along c, with a root mean square of 5.10. On their own k-mesh, these sums have 0.42 states per eV and atom at the Fermi level.", "The resistivity times λ is 16.1 × 10⁻¹⁶ Ω m² in the ab plane and 16.0 along c, with a harmonic mean of 16.1.", "The remaining notes are on the crystal's structure and ground state.", "Another structure of this formula, one built by analogy with a form of SrAu₂In₂, in space group Pnma, lies 30 meV per atom below the crystal."]}, "run_times": {"this_property": ["r²SCAN single point with band energies, 4 runs (5 atoms, 400 k-points): from 11 s (bands at 66 k-points) to 58 s (bands at 320 k-points) on 4 vCPUs (Intel Xeon), summing to 2.3 min.", "r²SCAN single point with band energies (5 atoms, 400 k-points, bands at 380 k-points): 11 s on 16 vCPUs (Intel Xeon).", "BoltzTraP2, band interpolation and Boltzmann transport, 3 runs (5 atoms, 4 bands): from 7 s (153 irreducible k-points) to 11 s (380 irreducible k-points) on 4 vCPUs (AMD EPYC), summing to 26 s.", "Together these used 14 vCPU-minutes."]}}